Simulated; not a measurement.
{"formula": "Ho2CuB8O16", "space_group": "Pbam", "property": "Bader charges", "method": {"name": "r²SCAN+U (U = 3 eV on Cu), with Bader's analysis of the density", "program": "our DFT code", "known_error": "In our tests on ten compounds of lanthanides with 4f in the core, our DFT code's charge on the lanthanide was 0.03 to 0.08 e higher than VASP's, and no other element's differed by more."}, "notes": ["Sites are numbered by element in the order of the structure's list, and are given only where an element's atoms differ by 0.05 e or more.", "A Bader charge is not an oxidation state: in a salt it's usually smaller, and in an alloy it also counts how the atoms share the space.", "Our own script averages the atoms' charges, and gives any maximum of the density on a bond between two like atoms of a non-metal or metalloid to those atoms.", "The remaining notes are on the crystal's structure and ground state.", "Ho is calculated as trivalent, with its 4f electrons held in the core, so their moment and levels are left out. Its PAW file is pslibrary's, regenerated with an added f projector that was set by agreement with VASP.", "In our tests on ten oxides and oxychlorides of divalent Cu, the gap in r²SCAN with a U missed measured ones by 0.4 eV on average, and was from 1.0 too narrow to 0.4 too wide.", "r²SCAN+U can choose the wrong magnetic order, or give one to a crystal that really has none."], "caution": "The crystal's structure or ground state is in some doubt; see the notes after the results.", "structure": {"cell": {"a": 6.115, "b": 8.435, "c": 10.181}, "sites": [["Ho", "4e", 0, 0, 0.318], ["Cu", "2a", 0, 0, 0], ["B", "4f", 0, 0.5, 0.3062], ["B", "4h", 0.116, 0.3165, 0.5], ["B", "8i", 0.1199, 0.6933, 0.1229], ["O", "4g", 0.1505, 0.6262, 0], ["O", "4h", 0.066, 0.1615, 0.5], ["O", "8i", 0.0647, 0.8455, 0.14], ["O", "8i", 0.1493, 0.4001, 0.3839], ["O", "8i", 0.1544, 0.5942, 0.2299]], "relaxed_in": "r²SCAN+U (U = 3 eV on Cu)", "starting_structure": "a measured one from the Crystallography Open Database"}, "values": {"mean_charges_e": {"Ho": 2.32, "Cu": 1.3, "B": 2.44, "O": -1.59}, "charges_of_unlike_sites_e": {"O1": -1.63, "O2": -1.56, "O3": -1.5, "O4": -1.63, "O5": -1.63}, "mean_basin_volumes_Å3": {"Ho": 12.7, "Cu": 9.2, "B": 1.4, "O": 13.5}}, "ground_state": {"method": "r²SCAN+U", "program": "our DFT code", "energy_above_hull_meV_per_atom": 22, "magnetic_order_without_4f_moments": "ferromagnetic", "kind_of_order_is_decided_in_this_method": false}, "notes_on_the_results": {"notes": ["The remaining notes are on the crystal's structure and ground state.", "The magnetic order is undecided, since the lowest states are too close to rank with confidence."]}, "run_times": {"this_property": ["Our DFT code, r²SCAN+U single point with Bader charges (54 atoms, 72 k-points, spin-polarised): 2.8 min on 16 vCPUs (Intel Xeon)."]}}